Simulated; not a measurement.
{"formula": "K3AtBr2", "space_group": "P-3m1", "property": "effective masses", "method": {"name": "r²SCAN+rVV10 without spin–orbit coupling or phonons, as the bare bands' conductivity masses, averaged over each edge's carriers at 300 K", "program": "The DFT code and BoltzTraP2 26.3.1", "known_error": "Without spin–orbit coupling, masses in compounds of Tl, Pb, Bi, Po or At can be far off, and in our tests on two lead chalcogenides were about four times the measured ones or more."}, "notes": ["A carrier's mass is the harmonic mean over directions.", "The distance to the next band is the least at one k-point, among the states within 0.1 eV of the edge.", "Spin–orbit coupling on its heavy atoms can change the masses markedly.", "Spin–orbit coupling splits a degenerate valence top, and can make the holes' density-of-states mass lighter.", "Values are capped at 50 mₑ. A heavier mass is only rough, and the interpolation's noise can make it far too light.", "The remaining notes are on the crystal's structure and ground state.", "Nearly all the compounds of At from which the hull is built are copies of like elements' compounds, so a missing competing phase is likelier than usual.", "Spin–orbit coupling, left out unless a result names it, is strong in At. In our r²SCAN tests it raised four astatides' formation energies by 0.2 eV per At atom, lowered KAtF₄'s by as much, and narrowed the astatides' gaps by up to 0.9 eV.", "The gap in r²SCAN+rVV10 is typically 20 to 30% too narrow, by our tests.", "With spin–orbit coupling a gap in r²SCAN+rVV10 is usually too narrow, so it needn't be nearer the real one than the gap without."], "values": {"electron_mass_mₑ": 0.35, "electron_masses_by_direction_mₑ": {"in the ab plane": 0.35, "along c": 0.34}, "electron_density_of_states_mass_mₑ": 0.34, "effective_density_of_conduction_states_at_300_K_per_cm3": 5e+18, "conduction_bottom_at": "Γ", "distance_to_the_next_conduction_band_eV": 1.35, "hole_mass_mₑ": 2.2, "hole_masses_by_direction_mₑ": {"in the ab plane": 1.5, "along c": "over 50"}, "hole_density_of_states_mass_mₑ": 4.7, "effective_density_of_valence_states_at_300_K_per_cm3": 2.5e+20, "valence_top_at": "Γ", "distance_to_the_next_valence_band_eV": 0.0}, "structure": {"cell": {"a": 4.77, "c": 11.718}, "sites": [["K", "1a", 0, 0, 0], ["K", "2d", "1/3", "2/3", 0.3105], ["At", "1b", 0, 0, 0.5], ["Br", "2d", "1/3", "2/3", 0.8448]], "relaxed_in": "r²SCAN+rVV10", "starting_structure": "a guess, made by putting other elements into another crystal's structure, with its cell estimated from like compounds, by learned potentials and a fit to DFT's volumes"}, "ground_state": {"method": "r²SCAN+rVV10", "program": "dft", "energy_above_hull_meV_per_atom": 9, "magnetic_order": "none"}, "notes_on_the_results": {"notes": ["Holes, whose edge lies at Γ: 1.48 mₑ in the ab plane and 2400 along c, with a harmonic mean of 2.22. Their density-of-states mass, with all bands and valleys, is 4.67 mₑ. Two bands meet at the edge, to within 5 meV."]}, "run_times": {"this_property": ["r²SCAN+rVV10 single point with band energies, 3 runs (6 atoms, 50 k-points): from 16 s (bands at 31 k-points) to 24 s (bands at 90 k-points) on 4 vCPUs (Intel Xeon), summing to 56 s.", "r²SCAN+rVV10 single point with band energies, 3 runs (6 atoms, 50 k-points): from 4 s (bands at 112 k-points) to 24 s (bands at 320 k-points) on 16 vCPUs, summing to 45 s.", "BoltzTraP2, band interpolation and Boltzmann transport (6 atoms, 3 bands, 243 irreducible k-points): 7 s on 4 vCPUs (Intel Xeon).", "Together these used 16 vCPU-minutes."]}}